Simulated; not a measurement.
{"formula": "Ti2CS", "space_group": "P6_3/mmc", "property": "the bulk modulus, at the volume where the RPA's energy is least", "method": {"name": "the RPA on the bulk modulus, starting from the crystal as relaxed in r²SCAN", "program": "VASP 6.6.1; our DFT code", "by_quantity": ["bulk modulus: RPA"], "in_general": "Exact exchange plus correlation in the random-phase approximation (RPA), on r²SCAN's orbitals, at five volumes, without vibrations. The ground state's own method gives the curve's shape. Against measurements listed by Goldzak et al. (2022) and Levämäki et al. (2014), it missed on average by 2% for seven simple insulators, 4% for ten nonmagnetic transition metals and 7% for five soft metals. r²SCAN missed by 3, 8 and 6%. VASP gives the exchange and correlation energies, or our DFT code for a soft metal, and in a check the other repeats them. Our own scripts choose the cells, combine and extrapolate the runs, and fit the curve.", "caveats": ["The error is judged from the energies' scatter and their changes with the settings, and from the error of the volume, on which a modulus depends steeply. It leaves out the RPA's own error."]}, "notes": ["VASP calculated the energy by the RPA, with exact exchange, on r²SCAN's orbitals, at 10.20, 11.28, 12.46, 13.77 and 15.22 Å³ per atom. The cell's shape changes as it does under a slight pressure in r²SCAN. At each volume, r²SCAN relaxed the atoms.", "The error is judged from the energies' scatter and their changes with the settings, and from the error of the volume, on which a modulus depends steeply. It leaves out the RPA's own error. The calculations went as far as 50 k-points."], "values": {"bulk_modulus_by_the_RPA_in_GPa": 183}, "structure": {"cell": {"a": 3.203, "c": 11.222}, "sites": [["Ti", "4f", "1/3", "2/3", 0.599], ["C", "2a", 0, 0, 0], ["S", "2c", "1/3", "2/3", 0.25]], "relaxed_in": "r²SCAN", "starting_structure": "a measured one from the Crystallography Open Database"}, "notes_on_the_results": {"notes": ["Bulk modulus by the RPA: 183 ± 14 GPa, at zero pressure and without vibrations. That is at 12.46 Å³ per atom, where its energy is least.", "From the same cells r²SCAN gives 188 GPa, at its own 12.46 Å³ per atom. The two methods' own moduli differ by no more than the error, so this doesn't settle which is the larger.", "At those volumes the RPA's energy lies 328, 78, 0, 65 and 247 meV per atom above the lowest of them, and r²SCAN's figures are 338, 78, 0, 68 and 253.", "r²SCAN's curve is scaled and tilted to fit the RPA's energies, which scatter about it by 2.0 meV per atom. The symmetry is kept, so nothing here tests whether the crystal is stable."], "on_the_method": {"uncertainty_of_the_calculation": {"bulk modulus": "14 GPa"}}}, "run_times": {"this_calculation": ["Our DFT code, r²SCAN relaxation in a fixed cell, 7 runs (8 atoms, 1,125 k-points, 3 steps): 8 to 18 s each on 16 vCPUs, summing to 79 s."]}}